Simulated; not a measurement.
{"formula": "BiGeF5", "space_group": "P1", "property": "effective masses", "method": {"name": "r²SCAN without spin–orbit coupling or phonons, as the bare bands' conductivity masses, averaged over each edge's carriers at 300 K", "program": "The DFT code and BoltzTraP2 26.3.1"}, "notes": ["A carrier's mass is the harmonic mean over directions.", "The distance to the next band is the least at one k-point, among the states within 0.1 eV of the edge.", "Spin–orbit coupling on its heavy atoms can change the masses markedly.", "Coordinates of k are in the reciprocal axes of the conventional cell.", "The remaining notes are on the crystal's structure and ground state.", "Without spin–orbit coupling, the gap in r²SCAN of a compound of Pb, Bi or Po can be far wider than the real one, as it is in PbTe and Bi₂Te₃.", "With spin–orbit coupling a gap in r²SCAN is usually too narrow, so it needn't be nearer the real one than the gap without."], "caution": "Some of these results are doubtful; see the notes after them.", "values": {"electron_mass_mₑ": 1.5, "electron_masses_by_direction_mₑ": {"at 23° from [110]": 0.95, "at 21° from [1−11]": 1.2, "at 12° from [1−1−1]": 5.1}, "electron_density_of_states_mass_mₑ": 1.8, "effective_density_of_conduction_states_at_300_K_per_cm3": 6.2e+19, "conduction_bottom_at": "zone-boundary point k = (0.5, −0.5, 0)", "distance_to_the_next_conduction_band_eV": 0.19, "hole_mass_mₑ": 5.3, "hole_masses_by_direction_mₑ": {"at 15° from [111]": 3.4, "at 13° from [1−11]": 5.0, "at 20° from [10−1]": 15}, "hole_density_of_states_mass_mₑ": 5.5, "effective_density_of_valence_states_at_300_K_per_cm3": 3.2e+20, "valence_top_at": "zone-boundary point k = (0, 0, 0.5)", "distance_to_the_next_valence_band_eV": 0.13}, "structure": {"cell": {"a": 4.938, "b": 6.8, "c": 7.163, "alpha": 97.31, "beta": 107.9, "gamma": 93.8}, "sites": [["Bi", "1a", 0, 0, 0], ["Bi", "1a", 0.4874, 0.4942, 0.0231], ["Ge", "1a", 0.1819, 0.736, 0.4634], ["Ge", "1a", 0.7424, 0.2378, 0.561], ["F", "1a", 0.0941, 0.2777, 0.7887], ["F", "1a", 0.1046, 0.9684, 0.3376], ["F", "1a", 0.0682, 0.8384, 0.6738], ["F", "1a", 0.1177, 0.6597, 0.0518], ["F", "1a", 0.3078, 0.3032, 0.1862], ["F", "1a", 0.5937, 0.4268, 0.6988], ["F", "1a", 0.6308, 0.0429, 0.6954], ["F", "1a", 0.6102, 0.8367, 0.9966], ["F", "1a", 0.7506, 0.2293, 0.0717], ["F", "1a", 0.7841, 0.6256, 0.3326]], "relaxed_in": "r²SCAN", "starting_structure": "a calculated one from the Alexandria database"}, "ground_state": {"method": "r²SCAN", "program": "dft", "energy_above_hull_meV_per_atom": 47, "magnetic_order": "none"}, "notes_on_the_results": {"notes": ["The remaining notes are on the crystal's structure and ground state.", "The crystal's relaxation moved far from the starting structure."], "on_the_method": {"known_error": "We have no test on bands as narrow as its holes', whose masses depend strongly on the functional, and whose real carriers often hop as small polarons."}}, "run_times": {"this_property": ["r²SCAN single point with band energies, 5 runs (14 atoms, 45 k-points): from 17 s (bands at 136 k-points) to 27 s (bands at 320 k-points) on 16 vCPUs (AMD EPYC), summing to 1.8 min.", "BoltzTraP2, band interpolation and Boltzmann transport (14 atoms, 5 bands, 657 irreducible k-points): 18 s on 4 vCPUs (AMD EPYC).", "Together these used 30 vCPU-minutes."]}}